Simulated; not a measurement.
{"material": "Pt on InAs(110)", "family": "semiconductors under one contact", "design": {"semiconductor": "InAs", "face": "(110)", "contact": "Pt"}, "name": "Pt on InAs(110)", "semiconductor": "InAs", "semiconductor_face": "(110)", "contact": "Pt", "contact_structure": "fcc", "contact_space_group": "Fm-3m", "spin": "none, so any magnetic order is left out", "terminating_element": null, "segregated_element": null, "method": "Periodic cells of alternating semiconductor and contact, each with two interfaces and its own orientation of the contact, which takes the strain. The learned potential PET-MAD chose each cell's endings and arrangement. Our DFT code then relaxed all but the semiconductor's middle in r²SCAN (PAW, 480 eV). A barrier joins r²SCAN's Fermi level to the bulk's HSE06 band edges through the electrostatic potential in that middle, with spin–orbit coupling in the valence edge. It and the interface energy are means of the cell's two interfaces. The interface energy is against the bulk semiconductor and the strained contact, whose strain energy is the learned potential's, at the chemical potentials given, which are in the middle of any range that is left free, and against the pure element for any added atoms. That with no reservoir has each cell at the potentials that favour it least, of those that the two crystals allow. A relaxation has settled once its forces are under 0.12 eV/Å and the next step promises under 0.03 eV, or once they are under 0.35 eV/Å and two steps have gained under 0.03 eV.", "check_against_measurements": {"summary": "The calculated electron barriers were compared with 84 published values, for cleanly laid metals and a few silicides on 16 semiconductors, and their difference between two semiconductors under one contact was 0.42 eV off (root mean square), or 0.38 eV without two partly finished cases. Diamond, SiC, GaN and ZnO were then set aside, as their barriers had been 0.6 to 1.2 eV off in separate checks of changing the contact, and on the other eleven it was 0.30 eV off, against 0.58 eV for predicting none, with barriers that were 0.16 eV too low on average, and nearly 0.4 eV on ZnS, ZnTe and CdTe. The difference between two contacts on one III–V crystal was worse than predicting none, and so was that between two nitrides or other such compounds on Si or Ge. On Ge, counting a later comparison, six of the seven contacts that were calculated under 0.35 eV measure 0.49 to 0.60. The ordered alloys, InAs, GaSb, AlSb, AlP, BP, BAs, BeTe, CdSe, the polar faces of CdS, compound contacts on any of these but Si and Ge, hole barriers, interface energies and the effect of changing the face are unchecked.", "properties": {"electron barrier": {"bar": "missed, with an error in a change of 0.42 eV, against a bar of 0.40 and 1.50 for predicting no change, once two partly finished cases are counted", "least_change_taken_as_resolved": "0.45 eV"}}, "failed": {"a barrier's change between two contacts on one III–V crystal": "an error in a change of 0.22 eV, against a bar of 0.40 and 0.17 for predicting no change", "a barrier's change between two nitrides or other such compounds on Si or Ge": "an error in a change of 0.36 eV, against a bar of 0.40 and 0.26 for predicting no change"}}, "notes": ["arsenic's chemical potential is against its layers as r²SCAN relaxed them, which lie much further apart than in grey arsenic", "every interface is clean and at 0 K; the search lets the outer 3 to 4 Å of each crystal mix, which for a reactive metal can take up most or all of the contact, as that may be only 11 Å thick", "the search is short and can miss the lowest arrangement, and the barriers have no image lowering or band bending", "the k-mesh is shifted to leave out the zone's centre, so states at a band's very edge aren't sampled; a negative barrier means that the Fermi level lies in the band, and its size is rough", "VASP supplied the band edges' small steps from the k-mesh to the true extrema, and the spin–orbit shift"], "caution": "Some of these results are doubtful; see the notes after them.", "electron_barrier_eV": -0.34, "hole_barrier_eV": 0.59, "hse06_band_gap_eV": 0.25, "interface_energy_J_per_m2": -0.27, "interface_energy_with_no_reservoir_J_per_m2": -0.22, "values_are": "means over the cells", "cells_without_a_result": 0, "barrier_standard_error_eV": 0.07, "barrier_standard_error_is": "from the 0.14 eV by which such a contact's cells usually scatter", "chemical_potentials_against_the_elements_eV": {"In": -0.39, "As": -0.39, "Pt": 0.0}, "cells": [{"contact_face": "(110)", "contact_strains_percent": [-5.1, -5.1], "area_angstrom2": 79.1, "formula": "As42In43Pt73", "electron_barrier_eV": -0.42, "hole_barrier_eV": 0.67, "interface_energy_J_per_m2": -0.58, "rough_electron_barriers_at_the_semiconductors_upper_and_lower_faces_from_the_field_in_its_middle_eV": [-0.48, -0.37], "k_mesh": [4, 4, 1], "largest_force_eV_per_angstrom": 0.069, "relaxation_settled": true, "thickest_mixed_layer_angstrom": 5.4, "contact_atoms": 73, "contact_atoms_over_3.6_angstrom_from_the_semiconductors": 25, "structure_from_the_learned_potential": {"lattice_angstrom": [[4.319, 6.108, 0.0], [-8.638, 6.108, 0.0], [4.77, -1.172, 43.464]], "species": ["Pt", "Pt", "Pt", "Pt", "Pt", "Pt", "Pt", "Pt", "Pt", "Pt", "In", "In", "Pt", "Pt", "Pt", "Pt", "Pt", "In", "Pt", "Pt", "As", "As", "In", "Pt", "Pt", "Pt", "Pt", "In", "As", "As", "Pt", "As", "Pt", "In", "As", "In", "Pt", "In", "As", "As", "As", "In", "In", "As", "In", "As", "In", "As", "In", "In", "As", "In", "As", "In", "As", "In", "As", "In", "As", "In", "As", "In", "As", "In", "As", "In", "As", "In", "As", "In", "As", "In", "As", "In", "As", "In", "As", "In", "As", "In", "As", "In", "As", "In", "As", "In", "As", "In", "In", "As", "As", "In", "In", "As", "As", "In", "As", "In", "In", "As", "As", "As", "In", "Pt", "Pt", "Pt", "Pt", "Pt", "Pt", "Pt", "Pt", "Pt", "As", "As", "In", "In", "As", "Pt", "In", "Pt", "Pt", "Pt", "Pt", "Pt", "Pt", "Pt", "Pt", "Pt", "Pt", "Pt", "Pt", "Pt", "Pt", "Pt", "Pt", "Pt", "Pt", "Pt", "Pt", "Pt", "Pt", "Pt", "Pt", "Pt", "Pt", "Pt", "Pt", "Pt", "Pt", "Pt", "Pt", "Pt", "Pt", "Pt", "Pt", "Pt", "Pt", "Pt"], "cartesian_positions_angstrom": [[-5.788, 10.028, -18.752], [-1.499, 2.375, -18.628], [-3.586, 3.95, -18.656], [-7.883, 7.069, -18.634], [-1.436, 6.972, -18.564], [0.762, 5.51, -18.586], [-5.689, 5.553, -18.581], [-3.579, 8.59, -18.635], [0.547, 3.244, -17.205], [-1.366, 9.28, -17.091], [-3.529, 10.954, -17.148], [-3.686, 6.491, -17.032], [0.849, 7.599, -16.973], [-0.882, 0.959, -16.272], [2.726, 4.322, -16.149], [-0.862, 5.625, -16.138], [-3.202, 3.963, -15.954], [-6.698, 7.803, -15.416], [-5.57, 5.365, -15.4], [-3.766, 8.769, -15.31], [-1.008, 3.269, -15.343], [-1.354, 7.866, -15.146], [1.393, 6.027, -14.612], [-3.856, 11.533, -14.433], [-3.05, 6.222, -14.261], [-5.851, 9.749, -13.524], [-0.537, 1.693, -13.444], [-3.625, 3.578, -13.338], [-6.232, 5.029, -13.051], [-4.233, 8.042, -12.896], [-1.867, 8.664, -12.766], [1.042, 2.886, -12.082], [0.977, 5.344, -11.998], [3.82, 5.598, -11.859], [1.803, 7.752, -11.882], [-1.53, 6.124, -11.853], [-4.219, 5.801, -11.788], [-2.044, 9.076, -10.061], [0.022, 4.733, -9.696], [-4.305, 4.624, -9.69], [-4.293, 10.51, -9.627], [-2.128, 3.103, -9.628], [2.074, 2.991, -9.538], [-2.163, 7.736, -7.687], [-4.333, 12.153, -7.557], [2.202, 7.622, -7.54], [-4.242, 6.127, -7.534], [-6.482, 7.527, -7.488], [-0.03, 6.229, -7.475], [-2.16, 9.162, -5.399], [-4.319, 4.581, -5.399], [-6.478, 9.162, -5.399], [-4.319, 10.689, -5.399], [-2.16, 3.054, -5.399], [0.0, 4.581, -5.399], [-4.319, 6.108, -3.239], [-2.16, 7.635, -3.239], [-8.638, 6.108, -3.239], [-6.478, 7.635, -3.239], [0.0, 6.108, -3.239], [-2.16, 1.527, -3.239], [-2.16, 9.162, -1.08], [-4.319, 4.581, -1.08], [-6.478, 9.162, -1.08], [-4.319, 10.689, -1.08], [-2.16, 3.054, -1.08], [0.0, 4.581, -1.08], [-4.319, 6.108, 1.08], [-2.16, 7.635, 1.08], [-8.638, 6.108, 1.08], [-6.478, 7.635, 1.08], [0.0, 6.108, 1.08], [-2.16, 1.527, 1.08], [-2.16, 9.162, 3.239], [-4.319, 4.581, 3.239], [-6.478, 9.162, 3.239], [-4.319, 10.689, 3.239], [-2.16, 3.054, 3.239], [0.0, 4.581, 3.239], [-4.319, 6.108, 5.399], [-2.16, 7.635, 5.399], [-8.638, 6.108, 5.399], [-6.478, 7.635, 5.399], [0.0, 6.108, 5.399], [-2.16, 1.527, 5.399], [2.132, 3.071, 7.536], [-4.319, 10.645, 7.526], [-2.171, 3.045, 7.545], [-2.147, 9.162, 7.548], [-4.315, 4.566, 7.547], [-0.025, 4.573, 7.585], [0.001, 0.032, 9.568], [-4.256, 6.131, 9.633], [-6.447, 7.618, 9.673], [2.118, 7.589, 9.672], [-0.048, 6.089, 9.738], [-2.144, 7.698, 9.748], [-2.07, 2.618, 12.034], [-6.484, 8.454, 12.157], [-4.519, 11.425, 12.13], [-0.462, 4.834, 12.146], [-4.124, 5.374, 12.22], [-2.166, 8.513, 12.278], [-6.468, 5.08, 12.957], [1.879, 4.843, 12.994], [-0.004, 1.254, 13.366], [-4.268, 3.389, 13.467], [-2.1, 6.093, 13.555], [-4.368, 9.434, 13.711], [-6.099, 7.283, 14.565], [-0.211, 3.744, 14.542], [-2.416, 1.812, 14.586], [-3.72, 7.269, 14.985], [-0.121, 6.625, 15.018], [3.36, 5.742, 15.327], [-2.437, 10.299, 15.497], [1.313, 2.679, 16.097], [-0.28, 8.877, 16.146], [-2.382, 4.282, 16.198], [-4.718, 5.602, 16.571], [1.164, 5.13, 16.772], [-7.402, 6.4, 16.912], [-0.971, 2.052, 16.937], [-5.198, 9.69, 16.901], [-3.043, 8.168, 17.111], [-1.004, 6.514, 17.288], [1.225, 7.444, 18.518], [3.33, 5.847, 18.503], [-5.264, 7.388, 18.57], [1.201, 2.808, 18.606], [-3.128, 10.439, 18.622], [-1.002, 4.249, 18.669], [-3.152, 5.791, 18.706], [-0.945, 8.965, 18.716], [-0.958, 6.602, 20.197], [-3.135, 3.529, 20.176], [-3.152, 8.156, 20.209], [-5.302, 5.103, 20.136], [-5.317, 9.671, 20.154], [-7.459, 6.603, 20.116], [1.219, 5.123, 20.13], [-0.988, 1.984, 20.125], [-3.148, 5.831, 21.73], [-0.976, 8.912, 21.728], [-5.311, 7.357, 21.72], [-3.155, 10.434, 21.716], [1.182, 2.789, 21.702], [3.336, 5.832, 21.733], [-0.963, 4.328, 21.731], [1.193, 7.374, 21.754], [-5.306, 5.068, 23.28], [-3.182, 8.146, 23.262], [-7.465, 6.573, 23.278], [-5.324, 9.65, 23.35], [-0.964, 2.031, 23.248], [1.21, 5.08, 23.294], [-3.122, 3.594, 23.301], [-0.972, 6.592, 23.296]]}, "structure_relaxed_in_r2scan": {"lattice_angstrom": [[4.319, 6.108, 0.0], [-8.638, 6.108, 0.0], [4.821, -1.19, 43.428]], "species": ["Pt", "Pt", "Pt", "Pt", "Pt", "Pt", "Pt", "Pt", "Pt", "Pt", "In", "In", "Pt", "Pt", "Pt", "Pt", "Pt", "In", "Pt", "Pt", "As", "As", "In", "Pt", "Pt", "Pt", "Pt", "In", "As", "As", "Pt", "As", "Pt", "In", "As", "In", "Pt", "In", "As", "As", "As", "In", "In", "As", "In", "As", "In", "As", "In", "In", "As", "In", "As", "In", "As", "In", "As", "In", "As", "In", "As", "In", "As", "In", "As", "In", "As", "In", "As", "In", "As", "In", "As", "In", "As", "In", "As", "In", "As", "In", "As", "In", "As", "In", "As", "In", "As", "In", "In", "As", "As", "In", "In", "As", "As", "In", "As", "In", "In", "As", "As", "As", "In", "Pt", "Pt", "Pt", "Pt", "Pt", "Pt", "Pt", "Pt", "Pt", "As", "As", "In", "In", "As", "Pt", "In", "Pt", "Pt", "Pt", "Pt", "Pt", "Pt", "Pt", "Pt", "Pt", "Pt", "Pt", "Pt", "Pt", "Pt", "Pt", "Pt", "Pt", "Pt", "Pt", "Pt", "Pt", "Pt", "Pt", "Pt", "Pt", "Pt", "Pt", "Pt", "Pt", "Pt", "Pt", "Pt", "Pt", "Pt", "Pt", "Pt", "Pt", "Pt", "Pt"], "cartesian_positions_angstrom": [[-5.805, 10.092, -18.792], [-1.53, 2.398, -18.65], [-3.582, 4.014, -18.624], [-7.917, 7.1, -18.647], [-1.464, 7.011, -18.594], [0.726, 5.553, -18.656], [-5.689, 5.639, -18.529], [-3.619, 8.596, -18.619], [0.528, 3.284, -17.261], [-1.376, 9.324, -17.147], [-3.547, 10.972, -17.197], [-3.657, 6.498, -16.998], [0.82, 7.615, -16.982], [-0.947, 0.93, -16.299], [2.796, 4.095, -16.158], [-0.87, 5.563, -16.225], [-3.215, 3.921, -15.891], [-6.799, 7.733, -15.474], [-5.573, 5.37, -15.372], [-3.551, 8.798, -15.211], [-0.999, 3.228, -15.34], [-1.188, 7.839, -15.213], [1.416, 5.884, -14.719], [-3.866, 11.46, -14.504], [-3.006, 6.208, -14.277], [-5.884, 9.706, -13.517], [-0.391, 1.681, -13.472], [-3.681, 3.567, -13.283], [-6.268, 5.06, -13.012], [-4.258, 8.032, -12.915], [-1.924, 8.694, -12.766], [1.064, 2.883, -12.036], [0.987, 5.339, -12.03], [3.861, 5.568, -11.905], [1.892, 7.75, -11.953], [-1.523, 6.14, -11.909], [-4.215, 5.831, -11.772], [-2.053, 9.095, -10.077], [-0.039, 4.764, -9.712], [-4.298, 4.609, -9.688], [-4.315, 10.524, -9.624], [-2.146, 3.059, -9.673], [2.032, 3.043, -9.505], [-2.175, 7.756, -7.67], [-4.34, 12.161, -7.56], [2.19, 7.627, -7.532], [-4.238, 6.117, -7.552], [-6.485, 7.532, -7.477], [-0.05, 6.228, -7.495], [-2.16, 9.162, -5.399], [-4.319, 4.581, -5.399], [-6.478, 9.162, -5.399], [-4.319, 10.689, -5.399], [-2.16, 3.054, -5.399], [0.0, 4.581, -5.399], [-4.319, 6.108, -3.239], [-2.16, 7.635, -3.239], [-8.638, 6.108, -3.239], [-6.478, 7.635, -3.239], [0.0, 6.108, -3.239], [-2.16, 1.527, -3.239], [-2.16, 9.162, -1.08], [-4.319, 4.581, -1.08], [-6.478, 9.162, -1.08], [-4.319, 10.689, -1.08], [-2.16, 3.054, -1.08], [0.0, 4.581, -1.08], [-4.319, 6.108, 1.08], [-2.16, 7.635, 1.08], [-8.638, 6.108, 1.08], [-6.478, 7.635, 1.08], [0.0, 6.108, 1.08], [-2.16, 1.527, 1.08], [-2.16, 9.162, 3.239], [-4.319, 4.581, 3.239], [-6.478, 9.162, 3.239], [-4.319, 10.689, 3.239], [-2.16, 3.054, 3.239], [0.0, 4.581, 3.239], [-4.319, 6.108, 5.399], [-2.16, 7.635, 5.399], [-8.638, 6.108, 5.399], [-6.478, 7.635, 5.399], [0.0, 6.108, 5.399], [-2.16, 1.527, 5.399], [2.133, 3.066, 7.544], [-4.323, 10.655, 7.539], [-2.168, 3.041, 7.555], [-2.15, 9.165, 7.554], [-4.315, 4.569, 7.548], [-0.022, 4.574, 7.574], [0.005, -0.007, 9.651], [-4.269, 6.126, 9.663], [-6.463, 7.615, 9.662], [2.133, 7.577, 9.659], [-0.021, 6.061, 9.765], [-2.135, 7.662, 9.713], [-2.089, 2.592, 12.043], [-6.626, 8.521, 12.124], [-4.487, 11.507, 12.251], [-0.466, 4.814, 12.16], [-4.187, 5.344, 12.227], [-2.157, 8.391, 12.275], [-6.496, 4.882, 12.915], [1.875, 4.91, 12.974], [-0.105, 1.372, 13.477], [-4.252, 3.314, 13.419], [-2.139, 6.023, 13.582], [-4.403, 9.328, 13.627], [-6.091, 7.166, 14.349], [-0.149, 3.889, 14.663], [-2.497, 1.78, 14.685], [-3.76, 7.229, 14.978], [-0.193, 6.564, 15.044], [3.295, 5.746, 15.443], [-2.596, 10.321, 15.51], [1.465, 2.614, 15.943], [-0.403, 8.887, 16.091], [-2.442, 4.24, 16.272], [-4.783, 5.542, 16.57], [1.158, 5.14, 16.965], [-7.376, 6.472, 16.911], [-0.881, 2.12, 16.915], [-5.268, 9.699, 17.082], [-3.088, 8.165, 17.086], [-0.976, 6.573, 17.339], [1.291, 7.528, 18.51], [3.377, 5.937, 18.539], [-5.274, 7.364, 18.565], [1.197, 2.793, 18.652], [-3.121, 10.466, 18.589], [-0.989, 4.286, 18.675], [-3.153, 5.801, 18.669], [-0.94, 8.966, 18.706], [-0.915, 6.626, 20.189], [-3.116, 3.557, 20.181], [-3.142, 8.148, 20.167], [-5.293, 5.104, 20.114], [-5.291, 9.693, 20.156], [-7.445, 6.612, 20.132], [1.254, 5.153, 20.104], [-0.951, 2.042, 20.173], [-3.122, 5.846, 21.691], [-0.953, 8.919, 21.698], [-5.281, 7.363, 21.682], [-3.12, 10.439, 21.687], [1.23, 2.811, 21.713], [3.366, 5.851, 21.711], [-0.92, 4.36, 21.728], [1.225, 7.409, 21.738], [-5.269, 5.091, 23.236], [-3.158, 8.146, 23.214], [-7.441, 6.602, 23.243], [-5.296, 9.664, 23.306], [-0.93, 2.066, 23.238], [1.24, 5.113, 23.255], [-3.076, 3.614, 23.281], [-0.944, 6.609, 23.271]]}}, {"contact_face": "(110)", "contact_strains_percent": [3.4, 3.4], "area_angstrom2": 105.5, "formula": "As56In59Pt91", "electron_barrier_eV": -0.35, "hole_barrier_eV": 0.6, "interface_energy_J_per_m2": -0.25, "k_mesh": [4, 2, 1], "largest_force_eV_per_angstrom": 0.074, "relaxation_settled": true, "thickest_mixed_layer_angstrom": 5.1, "contact_atoms": 91, "contact_atoms_over_3.6_angstrom_from_the_semiconductors": 34, "structure_from_the_learned_potential": {"lattice_angstrom": [[8.638, 0.0, 0.0], [0.0, 12.216, 0.0], [2.402, 4.986, 43.111]], "species": ["Pt", "Pt", "Pt", "Pt", "Pt", "Pt", "Pt", "Pt", "Pt", "Pt", "In", "Pt", "Pt", "Pt", "Pt", "Pt", "Pt", "Pt", "As", "As", "In", "Pt", "As", "Pt", "Pt", "Pt", "Pt", "As", "Pt", "Pt", "In", "Pt", "Pt", "In", "As", "Pt", "In", "In", "Pt", "As", "As", "In", "As", "In", "In", "In", "In", "As", "As", "In", "As", "As", "In", "As", "As", "As", "In", "In", "In", "In", "As", "In", "As", "In", "As", "In", "As", "In", "As", "In", "As", "In", "As", "In", "As", "In", "As", "In", "As", "In", "As", "In", "As", "In", "As", "In", "As", "In", "As", "In", "As", "In", "As", "In", "As", "In", "As", "In", "As", "In", "As", "In", "As", "In", "As", "In", "As", "In", "As", "In", "As", "In", "In", "In", "As", "As", "As", "In", "As", "As", "As", "In", "As", "In", "In", "In", "In", "In", "Pt", "As", "Pt", "In", "Pt", "As", "As", "Pt", "As", "As", "Pt", "Pt", "In", "In", "Pt", "As", "In", "In", "Pt", "Pt", "Pt", "Pt", "Pt", "As", "As", "Pt", "Pt", "In", "Pt", "Pt", "In", "Pt", "Pt", "Pt", "Pt", "Pt", "Pt", "Pt", "Pt", "Pt", "Pt", "Pt", "Pt", "Pt", "Pt", "Pt", "Pt", "Pt", "Pt", "Pt", "Pt", "Pt", "Pt", "Pt", "Pt", "Pt", "Pt", "Pt", "Pt", "Pt", "Pt", "Pt", "Pt", "Pt", "Pt", "Pt", "Pt", "Pt", "Pt", "Pt", "Pt", "Pt", "Pt", "Pt", "Pt", "Pt", "Pt", "Pt"], "cartesian_positions_angstrom": [[1.782, 5.691, -18.029], [4.681, 9.908, -18.119], [1.722, 9.848, -18.093], [7.522, 1.747, -18.11], [4.707, 1.67, -18.07], [1.771, 1.662, -18.064], [7.558, 5.77, -17.942], [7.538, 9.892, -18.001], [4.62, 5.816, -17.913], [0.3, 11.941, -16.712], [3.258, 3.586, -16.683], [0.394, 3.677, -16.73], [3.218, 11.913, -16.689], [6.004, 7.912, -16.601], [3.096, 7.785, -16.669], [6.147, 11.978, -16.63], [6.024, 3.848, -16.555], [8.696, 7.863, -16.436], [4.102, 9.784, -15.798], [1.571, 6.162, -15.674], [7.46, 1.903, -15.32], [1.68, 9.798, -15.262], [5.522, 5.917, -15.323], [4.623, 1.613, -15.213], [7.525, 10.069, -15.133], [1.507, 1.669, -15.146], [7.899, 5.453, -14.82], [0.544, 11.694, -14.206], [2.046, 4.3, -14.28], [5.384, 8.846, -13.929], [5.752, 11.619, -13.812], [3.609, 6.689, -13.901], [3.022, 11.971, -13.817], [8.439, 7.94, -13.629], [3.932, 3.098, -13.468], [6.318, 3.556, -13.444], [3.032, 9.498, -12.826], [0.076, 4.182, -12.427], [2.055, 2.112, -12.321], [1.932, 7.196, -12.058], [6.392, 7.889, -11.934], [5.103, 5.584, -11.945], [6.387, 1.634, -11.833], [0.17, 0.493, -11.529], [3.931, 0.458, -11.39], [2.175, 3.033, -9.822], [2.115, 9.059, -9.831], [0.032, 10.729, -9.786], [8.645, 4.559, -9.752], [6.435, 9.31, -9.719], [4.372, 4.532, -9.651], [4.214, 10.736, -9.637], [6.529, 3.019, -9.481], [6.478, 7.695, -7.607], [2.159, 1.573, -7.593], [2.154, 7.637, -7.604], [8.622, 6.126, -7.588], [4.334, 6.135, -7.556], [0.07, 12.184, -7.545], [4.262, 0.025, -7.472], [6.499, 1.408, -7.456], [2.16, 3.054, -5.399], [0.0, 10.689, -5.399], [2.16, 9.162, -5.399], [0.0, 4.581, -5.399], [6.478, 3.054, -5.399], [4.319, 10.689, -5.399], [6.478, 9.162, -5.399], [4.319, 4.581, -5.399], [4.319, 6.108, -3.239], [2.16, 1.527, -3.239], [4.319, 12.216, -3.239], [2.16, 7.635, -3.239], [0.0, 6.108, -3.239], [6.478, 1.527, -3.239], [0.0, 12.216, -3.239], [6.478, 7.635, -3.239], [6.478, 9.162, -1.08], [4.319, 4.581, -1.08], [6.478, 3.054, -1.08], [4.319, 10.689, -1.08], [2.16, 9.162, -1.08], [0.0, 4.581, -1.08], [2.16, 3.054, -1.08], [0.0, 10.689, -1.08], [0.0, 0.0, 1.08], [6.478, 7.635, 1.08], [0.0, 6.108, 1.08], [6.478, 1.527, 1.08], [4.319, 0.0, 1.08], [2.16, 7.635, 1.08], [4.319, 6.108, 1.08], [2.16, 1.527, 1.08], [2.16, 3.054, 3.239], [0.0, 10.689, 3.239], [2.16, 9.162, 3.239], [0.0, 4.581, 3.239], [6.478, 3.054, 3.239], [4.319, 10.689, 3.239], [6.478, 9.162, 3.239], [4.319, 4.581, 3.239], [4.319, 6.108, 5.399], [2.16, 1.527, 5.399], [4.319, 0.0, 5.399], [2.16, 7.635, 5.399], [0.0, 6.108, 5.399], [6.478, 1.527, 5.399], [0.0, 0.0, 5.399], [6.478, 7.635, 5.399], [2.197, 9.247, 7.46], [0.024, 4.507, 7.493], [2.238, 3.084, 7.506], [6.464, 9.182, 7.535], [6.449, 3.012, 7.541], [-0.001, 10.704, 7.599], [4.362, 4.614, 7.63], [4.33, 10.764, 7.675], [0.049, 6.205, 9.454], [2.198, 7.737, 9.592], [6.326, 1.401, 9.638], [6.313, 7.452, 9.671], [8.621, 0.096, 9.72], [2.037, 1.763, 9.778], [3.988, 12.195, 9.948], [4.035, 5.86, 9.974], [7.015, 3.25, 11.334], [7.317, 9.154, 11.4], [3.156, 9.147, 11.612], [7.375, 5.91, 11.749], [0.559, 11.069, 12.005], [3.248, 5.045, 12.359], [2.688, 2.344, 12.368], [2.951, 11.719, 12.564], [0.894, 5.496, 12.674], [5.21, 0.237, 13.093], [5.392, 9.987, 13.048], [5.495, 4.939, 13.103], [8.21, 2.03, 13.605], [5.749, 2.552, 13.767], [3.89, 7.648, 13.777], [6.874, 7.509, 13.928], [7.722, 10.863, 14.261], [1.199, 3.697, 14.304], [1.606, 7.191, 14.394], [2.777, 9.895, 14.814], [2.785, 0.669, 15.362], [5.563, 0.34, 15.507], [0.195, 8.77, 15.529], [5.562, 4.749, 15.537], [8.416, 0.843, 15.663], [5.532, 9.085, 15.624], [3.093, 4.235, 15.886], [8.22, 4.932, 15.855], [7.077, 6.901, 16.682], [1.476, 6.458, 16.72], [4.227, 6.96, 16.723], [1.296, 10.902, 16.908], [1.58, 2.516, 16.856], [6.535, 2.537, 16.831], [7.147, 10.79, 17.009], [4.071, 10.858, 17.001], [2.674, 8.74, 18.178], [8.522, 8.72, 18.267], [8.513, 4.46, 18.152], [5.589, 0.526, 18.325], [2.773, 0.589, 18.356], [8.526, 0.598, 18.348], [5.66, 4.76, 18.234], [5.648, 8.802, 18.299], [2.856, 4.604, 18.236], [1.286, 10.724, 19.716], [1.306, 6.676, 19.497], [1.347, 2.574, 19.618], [7.08, 10.78, 19.751], [7.11, 6.709, 19.565], [7.065, 2.578, 19.573], [4.126, 10.742, 19.699], [4.164, 6.723, 19.544], [4.228, 2.628, 19.558], [8.489, 8.707, 21.02], [8.511, 4.646, 20.889], [8.506, 0.586, 21.068], [5.61, 8.717, 20.965], [5.644, 4.674, 20.92], [5.614, 0.601, 21.026], [2.731, 8.697, 20.978], [2.769, 4.642, 20.919], [2.755, 0.58, 21.075], [7.074, 6.687, 22.312], [7.07, 2.644, 22.317], [7.052, 10.766, 22.442], [4.185, 6.688, 22.315], [4.203, 2.627, 22.334], [4.173, 10.738, 22.384], [1.307, 6.659, 22.241], [1.303, 2.628, 22.344], [1.283, 10.762, 22.435], [5.615, 4.678, 23.66], [5.599, 0.57, 23.719], [5.64, 8.702, 23.698], [2.735, 4.64, 23.651], [2.716, 0.577, 23.799], [2.712, 8.698, 23.672], [8.544, 4.664, 23.656], [8.516, 0.611, 23.78], [8.49, 8.742, 23.768]]}, "structure_relaxed_in_r2scan": {"lattice_angstrom": [[8.638, 0.0, 0.0], [0.0, 12.216, 0.0], [2.423, 5.015, 43.135]], "species": ["Pt", "Pt", "Pt", "Pt", "Pt", "Pt", "Pt", "Pt", "Pt", "Pt", "In", "Pt", "Pt", "Pt", "Pt", "Pt", "Pt", "Pt", "As", "As", "In", "Pt", "As", "Pt", "Pt", "Pt", "Pt", "As", "Pt", "Pt", "In", "Pt", "Pt", "In", "As", "Pt", "In", "In", "Pt", "As", "As", "In", "As", "In", "In", "In", "In", "As", "As", "In", "As", "As", "In", "As", "As", "As", "In", "In", "In", "In", "As", "In", "As", "In", "As", "In", "As", "In", "As", "In", "As", "In", "As", "In", "As", "In", "As", "In", "As", "In", "As", "In", "As", "In", "As", "In", "As", "In", "As", "In", "As", "In", "As", "In", "As", "In", "As", "In", "As", "In", "As", "In", "As", "In", "As", "In", "As", "In", "As", "In", "As", "In", "In", "In", "As", "As", "As", "In", "As", "As", "As", "In", "As", "In", "In", "In", "In", "In", "Pt", "As", "Pt", "In", "Pt", "As", "As", "Pt", "As", "As", "Pt", "Pt", "In", "In", "Pt", "As", "In", "In", "Pt", "Pt", "Pt", "Pt", "Pt", "As", "As", "Pt", "Pt", "In", "Pt", "Pt", "In", "Pt", "Pt", "Pt", "Pt", "Pt", "Pt", "Pt", "Pt", "Pt", "Pt", "Pt", "Pt", "Pt", "Pt", "Pt", "Pt", "Pt", "Pt", "Pt", "Pt", "Pt", "Pt", "Pt", "Pt", "Pt", "Pt", "Pt", "Pt", "Pt", "Pt", "Pt", "Pt", "Pt", "Pt", "Pt", "Pt", "Pt", "Pt", "Pt", "Pt", "Pt", "Pt", "Pt", "Pt", "Pt", "Pt", "Pt"], "cartesian_positions_angstrom": [[1.758, 5.652, -18.05], [4.72, 9.848, -18.132], [1.7, 9.862, -18.12], [7.483, 1.729, -18.14], [4.671, 1.648, -18.102], [1.784, 1.65, -18.051], [7.526, 5.761, -17.985], [7.524, 9.875, -17.99], [4.592, 5.826, -18.084], [0.291, 11.97, -16.741], [3.215, 3.62, -16.705], [0.298, 3.682, -16.797], [3.221, 11.873, -16.711], [5.96, 7.739, -16.574], [3.114, 7.792, -16.743], [6.141, 11.938, -16.644], [5.939, 3.888, -16.652], [8.64, 7.864, -16.44], [4.16, 9.744, -15.82], [1.61, 6.211, -15.71], [7.379, 1.947, -15.363], [1.7, 9.84, -15.343], [5.632, 5.787, -15.146], [4.59, 1.604, -15.289], [7.536, 10.082, -15.121], [1.439, 1.725, -15.159], [8.027, 5.52, -14.749], [0.53, 11.734, -14.244], [2.068, 4.36, -14.309], [5.414, 8.837, -13.907], [5.71, 11.641, -13.86], [3.639, 6.699, -13.901], [2.994, 12.008, -13.858], [8.494, 7.989, -13.606], [3.906, 3.094, -13.524], [6.269, 3.649, -13.467], [3.014, 9.517, -12.923], [0.074, 4.064, -12.491], [2.056, 2.128, -12.324], [1.983, 7.257, -12.022], [6.433, 7.87, -11.905], [5.104, 5.589, -11.916], [6.394, 1.654, -11.863], [0.155, 0.534, -11.538], [3.935, 0.494, -11.414], [2.16, 3.052, -9.821], [2.137, 9.056, -9.815], [0.049, 10.735, -9.799], [8.653, 4.618, -9.794], [6.441, 9.342, -9.735], [4.376, 4.53, -9.621], [4.215, 10.757, -9.659], [6.561, 3.035, -9.515], [6.488, 7.713, -7.608], [2.157, 1.578, -7.583], [2.155, 7.628, -7.582], [8.614, 6.117, -7.599], [4.354, 6.147, -7.554], [0.072, 12.18, -7.559], [4.266, 0.028, -7.488], [6.504, 1.421, -7.47], [2.16, 3.054, -5.399], [0.0, 10.689, -5.399], [2.16, 9.162, -5.399], [0.0, 4.581, -5.399], [6.478, 3.054, -5.399], [4.319, 10.689, -5.399], [6.478, 9.162, -5.399], [4.319, 4.581, -5.399], [4.319, 6.108, -3.239], [2.16, 1.527, -3.239], [4.319, 12.216, -3.239], [2.16, 7.635, -3.239], [0.0, 6.108, -3.239], [6.478, 1.527, -3.239], [0.0, 12.216, -3.239], [6.478, 7.635, -3.239], [6.478, 9.162, -1.08], [4.319, 4.581, -1.08], [6.478, 3.054, -1.08], [4.319, 10.689, -1.08], [2.16, 9.162, -1.08], [0.0, 4.581, -1.08], [2.16, 3.054, -1.08], [0.0, 10.689, -1.08], [0.0, 0.0, 1.08], [6.478, 7.635, 1.08], [0.0, 6.108, 1.08], [6.478, 1.527, 1.08], [4.319, 0.0, 1.08], [2.16, 7.635, 1.08], [4.319, 6.108, 1.08], [2.16, 1.527, 1.08], [2.16, 3.054, 3.239], [0.0, 10.689, 3.239], [2.16, 9.162, 3.239], [0.0, 4.581, 3.239], [6.478, 3.054, 3.239], [4.319, 10.689, 3.239], [6.478, 9.162, 3.239], [4.319, 4.581, 3.239], [4.319, 6.108, 5.399], [2.16, 1.527, 5.399], [4.319, 0.0, 5.399], [2.16, 7.635, 5.399], [0.0, 6.108, 5.399], [6.478, 1.527, 5.399], [0.0, 0.0, 5.399], [6.478, 7.635, 5.399], [2.185, 9.25, 7.472], [0.002, 4.498, 7.478], [2.227, 3.079, 7.526], [6.464, 9.184, 7.55], [6.425, 3.005, 7.564], [-0.006, 10.728, 7.599], [4.345, 4.628, 7.625], [4.324, 10.769, 7.661], [-0.008, 6.159, 9.475], [2.125, 7.728, 9.585], [6.331, 1.381, 9.654], [6.295, 7.462, 9.658], [8.661, 0.121, 9.746], [2.065, 1.803, 9.803], [3.976, 12.184, 9.966], [4.012, 5.897, 9.979], [7.031, 3.24, 11.34], [7.398, 9.084, 11.402], [3.135, 9.128, 11.603], [7.395, 5.867, 11.816], [0.588, 11.036, 12.016], [3.259, 5.081, 12.378], [2.78, 2.346, 12.448], [3.0, 11.697, 12.593], [0.929, 5.547, 12.671], [5.243, 0.197, 13.188], [5.43, 9.976, 12.973], [5.489, 4.884, 13.111], [8.278, 2.038, 13.643], [5.773, 2.522, 13.764], [3.888, 7.685, 13.74], [6.853, 7.51, 13.92], [7.727, 10.848, 14.26], [1.197, 3.767, 14.321], [1.625, 7.204, 14.401], [2.814, 9.911, 14.819], [2.778, 0.65, 15.447], [5.511, 0.377, 15.578], [0.201, 8.753, 15.55], [5.554, 4.685, 15.564], [8.458, 0.812, 15.677], [5.563, 9.086, 15.615], [3.058, 4.335, 15.916], [8.128, 4.886, 15.874], [7.114, 6.908, 16.707], [1.598, 6.401, 16.701], [4.298, 6.97, 16.74], [1.293, 10.863, 16.921], [1.564, 2.552, 16.854], [6.541, 2.509, 16.868], [7.157, 10.812, 17.004], [4.084, 10.821, 17.03], [2.662, 8.71, 18.214], [8.54, 8.739, 18.284], [8.504, 4.475, 18.185], [5.582, 0.476, 18.348], [2.77, 0.595, 18.375], [8.548, 0.638, 18.343], [5.666, 4.765, 18.264], [5.65, 8.827, 18.308], [2.902, 4.543, 18.29], [1.289, 10.755, 19.701], [1.304, 6.628, 19.473], [1.346, 2.587, 19.66], [7.103, 10.777, 19.716], [7.113, 6.736, 19.555], [7.047, 2.576, 19.571], [4.103, 10.726, 19.726], [4.162, 6.724, 19.548], [4.244, 2.596, 19.585], [8.5, 8.706, 21.002], [8.493, 4.638, 20.892], [8.505, 0.607, 21.061], [5.599, 8.709, 20.971], [5.633, 4.683, 20.929], [5.61, 0.596, 21.018], [2.718, 8.681, 20.979], [2.767, 4.643, 20.948], [2.743, 0.587, 21.093], [7.064, 6.679, 22.301], [7.07, 2.657, 22.327], [7.042, 10.778, 22.377], [4.175, 6.67, 22.337], [4.184, 2.642, 22.346], [4.176, 10.758, 22.408], [1.293, 6.66, 22.235], [1.303, 2.626, 22.389], [1.28, 10.773, 22.417], [5.637, 4.674, 23.67], [5.597, 0.626, 23.694], [5.638, 8.69, 23.684], [2.717, 4.672, 23.684], [2.732, 0.586, 23.829], [2.714, 8.695, 23.647], [8.538, 4.687, 23.662], [8.547, 0.604, 23.789], [8.478, 8.744, 23.722]]}}, {"contact_face": "(111)", "contact_strains_percent": [6.8, 0.2], "area_angstrom2": 79.1, "formula": "As42In43Pt75", "electron_barrier_eV": -0.33, "hole_barrier_eV": 0.58, "interface_energy_J_per_m2": -0.13, "rough_electron_barriers_at_the_semiconductors_upper_and_lower_faces_from_the_field_in_its_middle_eV": [-0.42, -0.23], "k_mesh": [4, 4, 1], "largest_force_eV_per_angstrom": 0.08, "relaxation_settled": true, "thickest_mixed_layer_angstrom": 3.4, "contact_atoms": 75, "contact_atoms_over_3.6_angstrom_from_the_semiconductors": 41, "structure_from_the_learned_potential": {"lattice_angstrom": [[4.319, 6.108, 0.0], [-8.638, 6.108, 0.0], [0.213, -3.468, 44.53]], "species": ["Pt", "Pt", "Pt", "Pt", "Pt", "Pt", "Pt", "Pt", "Pt", "Pt", "Pt", "As", "In", "Pt", "In", "In", "Pt", "In", "Pt", "As", "Pt", "Pt", "Pt", "As", "Pt", "As", "Pt", "Pt", "As", "As", "In", "In", "In", "In", "In", "As", "As", "As", "In", "As", "As", "In", "In", "As", "In", "In", "As", "In", "As", "In", "As", "In", "As", "In", "As", "In", "As", "In", "As", "In", "As", "In", "As", "In", "As", "In", "As", "In", "As", "In", "As", "In", "As", "In", "As", "In", "As", "In", "As", "In", "As", "In", "As", "As", "As", "In", "In", "As", "In", "In", "In", "As", "As", "In", "As", "As", "In", "In", "As", "Pt", "In", "In", "As", "As", "As", "In", "Pt", "Pt", "Pt", "Pt", "Pt", "Pt", "Pt", "Pt", "Pt", "Pt", "Pt", "Pt", "Pt", "Pt", "Pt", "Pt", "Pt", "Pt", "Pt", "Pt", "Pt", "Pt", "Pt", "Pt", "Pt", "Pt", "Pt", "Pt", "Pt", "Pt", "Pt", "Pt", "Pt", "Pt", "Pt", "Pt", "Pt", "Pt", "Pt", "Pt", "Pt", "Pt", "Pt", "Pt", "Pt", "Pt", "Pt", "Pt", "Pt", "Pt", "Pt", "Pt", "Pt", "Pt"], "cartesian_positions_angstrom": [[-1.26, 9.927, -17.502], [-4.816, 6.527, -17.507], [-2.841, 4.353, -17.472], [2.783, 5.335, -17.401], [-4.061, 9.213, -17.446], [-0.138, 4.894, -17.4], [-7.554, 6.062, -17.444], [0.654, 7.726, -17.303], [-0.878, 2.155, -17.312], [-2.057, 7.061, -17.318], [1.852, 2.661, -17.258], [1.29, 5.967, -15.679], [-2.958, 10.406, -15.425], [-4.252, 5.14, -15.221], [-5.189, 7.9, -15.192], [-2.398, 2.93, -15.136], [-0.878, 8.592, -15.106], [0.162, 0.972, -15.065], [0.502, 3.673, -15.008], [-2.263, 6.576, -14.927], [-6.485, 5.918, -13.46], [-1.638, 4.826, -13.398], [2.2, 6.774, -13.378], [2.181, 4.239, -13.311], [-4.101, 9.497, -13.19], [-5.141, 3.878, -13.084], [-1.908, 7.81, -12.561], [0.932, 2.242, -12.35], [-5.31, 7.671, -12.106], [-1.476, 2.712, -12.106], [0.111, 6.208, -11.774], [-4.28, 11.987, -11.753], [-3.382, 5.77, -11.554], [-2.156, 8.921, -10.099], [1.973, 2.966, -9.854], [-4.353, 10.475, -9.665], [0.067, 4.764, -9.556], [-4.364, 4.475, -9.537], [-2.08, 3.165, -9.516], [-2.169, 7.707, -7.658], [-6.503, 7.632, -7.621], [-4.263, 12.129, -7.58], [-4.311, 6.164, -7.51], [2.249, 7.593, -7.52], [-0.004, 6.238, -7.432], [-2.16, 9.162, -5.399], [-4.319, 4.581, -5.399], [-6.478, 9.162, -5.399], [-4.319, 10.689, -5.399], [-2.16, 3.054, -5.399], [0.0, 4.581, -5.399], [-4.319, 6.108, -3.239], [-2.16, 7.635, -3.239], [-8.638, 6.108, -3.239], [-6.478, 7.635, -3.239], [0.0, 6.108, -3.239], [-2.16, 1.527, -3.239], [-2.16, 9.162, -1.08], [-4.319, 4.581, -1.08], [-6.478, 9.162, -1.08], [-4.319, 10.689, -1.08], [-2.16, 3.054, -1.08], [0.0, 4.581, -1.08], [-4.319, 6.108, 1.08], [-2.16, 7.635, 1.08], [-8.638, 6.108, 1.08], [-6.478, 7.635, 1.08], [0.0, 6.108, 1.08], [-2.16, 1.527, 1.08], [-2.16, 9.162, 3.239], [-4.319, 4.581, 3.239], [-6.478, 9.162, 3.239], [-4.319, 10.689, 3.239], [-2.16, 3.054, 3.239], [0.0, 4.581, 3.239], [-4.319, 6.108, 5.399], [-2.16, 7.635, 5.399], [-8.638, 6.108, 5.399], [-6.478, 7.635, 5.399], [0.0, 6.108, 5.399], [-2.16, 1.527, 5.399], [-2.17, 3.094, 7.51], [-4.309, 10.668, 7.552], [-0.003, 4.585, 7.558], [-4.341, 4.576, 7.563], [-2.172, 9.138, 7.566], [-6.474, 9.148, 7.567], [2.154, 7.584, 9.592], [-4.315, 12.214, 9.67], [-0.057, 6.159, 9.674], [-4.292, 6.042, 9.749], [-6.434, 7.595, 9.753], [-2.238, 7.681, 9.807], [2.245, 3.254, 11.697], [-0.048, 4.549, 11.755], [-4.19, 4.266, 11.764], [-2.352, 9.375, 11.879], [-1.933, 2.621, 11.92], [-4.466, 11.138, 12.084], [3.168, 6.613, 13.734], [0.588, 5.865, 13.946], [-4.444, 5.163, 14.14], [-6.17, 8.626, 14.452], [-2.32, 8.224, 14.46], [-1.429, 2.857, 14.691], [-3.898, 11.651, 15.772], [2.178, 4.565, 15.81], [-0.441, 7.439, 15.852], [-4.249, 8.935, 15.91], [-5.732, 6.647, 15.905], [0.609, 2.174, 15.958], [-1.672, 9.958, 15.997], [-2.986, 6.463, 15.991], [-0.628, 4.698, 16.074], [-3.246, 3.749, 16.098], [2.18, 7.28, 16.248], [-6.255, 9.484, 18.252], [-1.595, 8.037, 18.273], [-3.414, 10.157, 18.277], [0.524, 5.743, 18.243], [3.259, 6.019, 18.3], [-4.99, 4.71, 18.29], [-7.089, 6.853, 18.286], [-4.315, 7.397, 18.314], [-2.257, 5.177, 18.322], [-0.434, 2.925, 18.341], [-3.172, 2.328, 18.421], [-6.597, 5.234, 20.502], [-3.078, 8.519, 20.531], [-3.833, 5.762, 20.527], [0.038, 1.281, 20.501], [-5.007, 10.676, 20.526], [-5.838, 7.98, 20.525], [-1.912, 3.525, 20.543], [1.655, 6.802, 20.518], [0.844, 4.07, 20.495], [-0.362, 9.134, 20.531], [-1.078, 6.339, 20.467], [-3.842, 11.906, 22.686], [-4.637, 9.101, 22.72], [-5.402, 6.342, 22.698], [-1.482, 1.88, 22.689], [2.063, 5.188, 22.682], [1.26, 2.454, 22.696], [-3.461, 4.13, 22.708], [0.096, 7.454, 22.662], [-0.692, 4.667, 22.683], [-1.914, 9.688, 22.694], [-2.628, 6.886, 22.675], [3.246, 6.373, 24.887], [2.451, 3.6, 24.953], [-6.952, 6.927, 24.889], [-3.012, 2.505, 24.849], [0.527, 5.774, 24.845], [-0.276, 3.026, 24.906], [-5.073, 4.7, 24.884], [-1.47, 8.025, 24.834], [-2.236, 5.234, 24.884], [-3.478, 10.307, 24.89], [-4.2, 7.468, 24.867]]}, "structure_relaxed_in_r2scan": {"lattice_angstrom": [[4.319, 6.108, 0.0], [-8.638, 6.108, 0.0], [0.209, -3.431, 44.514]], "species": ["Pt", "Pt", "Pt", "Pt", "Pt", "Pt", "Pt", "Pt", "Pt", "Pt", "Pt", "As", "In", "Pt", "In", "In", "Pt", "In", "Pt", "As", "Pt", "Pt", "Pt", "As", "Pt", "As", "Pt", "Pt", "As", "As", "In", "In", "In", "In", "In", "As", "As", "As", "In", "As", "As", "In", "In", "As", "In", "In", "As", "In", "As", "In", "As", "In", "As", "In", "As", "In", "As", "In", "As", "In", "As", "In", "As", "In", "As", "In", "As", "In", "As", "In", "As", "In", "As", "In", "As", "In", "As", "In", "As", "In", "As", "In", "As", "As", "As", "In", "In", "As", "In", "In", "In", "As", "As", "In", "As", "As", "In", "In", "As", "Pt", "In", "In", "As", "As", "As", "In", "Pt", "Pt", "Pt", "Pt", "Pt", "Pt", "Pt", "Pt", "Pt", "Pt", "Pt", "Pt", "Pt", "Pt", "Pt", "Pt", "Pt", "Pt", "Pt", "Pt", "Pt", "Pt", "Pt", "Pt", "Pt", "Pt", "Pt", "Pt", "Pt", "Pt", "Pt", "Pt", "Pt", "Pt", "Pt", "Pt", "Pt", "Pt", "Pt", "Pt", "Pt", "Pt", "Pt", "Pt", "Pt", "Pt", "Pt", "Pt", "Pt", "Pt", "Pt", "Pt", "Pt", "Pt"], "cartesian_positions_angstrom": [[-1.254, 9.924, -17.525], [-4.832, 6.509, -17.523], [-2.832, 4.351, -17.503], [2.768, 5.314, -17.428], [-4.037, 9.194, -17.475], [-0.13, 4.919, -17.433], [-7.577, 6.047, -17.46], [0.675, 7.734, -17.316], [-0.845, 2.167, -17.334], [-2.068, 7.064, -17.348], [1.879, 2.644, -17.319], [1.306, 5.969, -15.699], [-2.953, 10.396, -15.442], [-4.218, 5.145, -15.267], [-5.191, 7.901, -15.218], [-2.389, 2.921, -15.172], [-0.9, 8.581, -15.125], [0.159, 0.947, -15.076], [0.51, 3.632, -15.076], [-2.216, 6.552, -14.954], [-6.467, 5.909, -13.495], [-1.628, 4.798, -13.41], [2.158, 6.778, -13.413], [2.123, 4.212, -13.31], [-4.133, 9.5, -13.2], [-5.138, 3.874, -13.12], [-1.928, 7.823, -12.561], [0.957, 2.214, -12.285], [-5.302, 7.653, -12.112], [-1.462, 2.683, -12.092], [0.088, 6.203, -11.783], [-4.264, 11.975, -11.776], [-3.381, 5.741, -11.572], [-2.154, 8.93, -10.112], [1.95, 3.0, -9.851], [-4.364, 10.479, -9.652], [0.027, 4.783, -9.537], [-4.364, 4.474, -9.524], [-2.089, 3.152, -9.53], [-2.176, 7.738, -7.638], [-6.503, 7.646, -7.605], [-4.261, 12.133, -7.586], [-4.305, 6.176, -7.513], [2.244, 7.6, -7.511], [-0.02, 6.253, -7.421], [-2.16, 9.162, -5.399], [-4.319, 4.581, -5.399], [-6.478, 9.162, -5.399], [-4.319, 10.689, -5.399], [-2.16, 3.054, -5.399], [0.0, 4.581, -5.399], [-4.319, 6.108, -3.239], [-2.16, 7.635, -3.239], [-8.638, 6.108, -3.239], [-6.478, 7.635, -3.239], [0.0, 6.108, -3.239], [-2.16, 1.527, -3.239], [-2.16, 9.162, -1.08], [-4.319, 4.581, -1.08], [-6.478, 9.162, -1.08], [-4.319, 10.689, -1.08], [-2.16, 3.054, -1.08], [0.0, 4.581, -1.08], [-4.319, 6.108, 1.08], [-2.16, 7.635, 1.08], [-8.638, 6.108, 1.08], [-6.478, 7.635, 1.08], [0.0, 6.108, 1.08], [-2.16, 1.527, 1.08], [-2.16, 9.162, 3.239], [-4.319, 4.581, 3.239], [-6.478, 9.162, 3.239], [-4.319, 10.689, 3.239], [-2.16, 3.054, 3.239], [0.0, 4.581, 3.239], [-4.319, 6.108, 5.399], [-2.16, 7.635, 5.399], [-8.638, 6.108, 5.399], [-6.478, 7.635, 5.399], [0.0, 6.108, 5.399], [-2.16, 1.527, 5.399], [-2.166, 3.099, 7.515], [-4.303, 10.672, 7.543], [0.007, 4.589, 7.553], [-4.341, 4.584, 7.563], [-2.167, 9.128, 7.582], [-6.465, 9.141, 7.584], [2.174, 7.589, 9.578], [-4.306, 12.191, 9.689], [-0.029, 6.147, 9.692], [-4.294, 6.05, 9.765], [-6.438, 7.61, 9.765], [-2.217, 7.674, 9.807], [2.245, 3.245, 11.764], [-0.042, 4.563, 11.777], [-4.189, 4.262, 11.76], [-2.343, 9.363, 11.907], [-1.919, 2.633, 11.924], [-4.437, 11.115, 12.083], [3.238, 6.687, 13.662], [0.678, 5.862, 13.97], [-4.444, 5.134, 14.161], [-6.202, 8.572, 14.469], [-2.329, 8.199, 14.454], [-1.461, 2.859, 14.719], [-3.957, 11.622, 15.86], [2.117, 4.479, 15.852], [-0.465, 7.393, 15.838], [-4.266, 8.923, 15.9], [-5.737, 6.607, 15.935], [0.573, 2.11, 15.974], [-1.676, 9.909, 16.032], [-2.999, 6.469, 16.018], [-0.613, 4.676, 16.117], [-3.267, 3.725, 16.13], [2.155, 7.22, 16.242], [-6.211, 9.501, 18.299], [-1.568, 8.028, 18.284], [-3.424, 10.125, 18.296], [0.511, 5.779, 18.26], [3.269, 6.063, 18.342], [-5.019, 4.743, 18.286], [-7.08, 6.885, 18.31], [-4.306, 7.396, 18.332], [-2.272, 5.15, 18.329], [-0.409, 2.933, 18.34], [-3.117, 2.316, 18.434], [-6.601, 5.234, 20.49], [-3.084, 8.516, 20.528], [-3.824, 5.76, 20.526], [0.037, 1.318, 20.507], [-5.0, 10.669, 20.537], [-5.831, 7.962, 20.551], [-1.907, 3.544, 20.541], [1.658, 6.794, 20.53], [0.855, 4.077, 20.478], [-0.361, 9.144, 20.506], [-1.086, 6.348, 20.455], [-3.836, 11.916, 22.665], [-4.642, 9.097, 22.73], [-5.393, 6.323, 22.686], [-1.477, 1.9, 22.673], [2.079, 5.201, 22.68], [1.262, 2.477, 22.698], [-3.462, 4.126, 22.687], [0.098, 7.469, 22.653], [-0.682, 4.69, 22.666], [-1.921, 9.694, 22.672], [-2.624, 6.89, 22.663], [3.276, 6.414, 24.858], [2.449, 3.649, 24.945], [-6.944, 6.938, 24.853], [-3.011, 2.516, 24.825], [0.527, 5.798, 24.82], [-0.275, 3.067, 24.881], [-5.05, 4.709, 24.854], [-1.48, 8.049, 24.8], [-2.238, 5.258, 24.849], [-3.462, 10.321, 24.867], [-4.21, 7.477, 24.85]]}}, {"contact_face": "(110)", "contact_strains_percent": [3.4, 3.4], "area_angstrom2": 105.5, "formula": "As52In53Pt86", "electron_barrier_eV": -0.27, "hole_barrier_eV": 0.52, "interface_energy_J_per_m2": -0.13, "depth_of_the_deepest_atom_whose_bonding_differs_from_the_bulks_angstrom": 3.9, "k_mesh": [4, 2, 1], "largest_force_eV_per_angstrom": 0.096, "relaxation_settled": true, "thickest_mixed_layer_angstrom": 6.3, "contact_atoms": 86, "contact_atoms_over_3.6_angstrom_from_the_semiconductors": 29, "structure_from_the_learned_potential": {"lattice_angstrom": [[8.638, 0.0, 0.0], [0.0, 12.216, 0.0], [3.68, -5.397, 39.803]], "species": ["Pt", "Pt", "Pt", "Pt", "Pt", "Pt", "Pt", "Pt", "Pt", "As", "Pt", "Pt", "Pt", "In", "Pt", "Pt", "Pt", "In", "As", "In", "As", "Pt", "Pt", "In", "Pt", "In", "Pt", "Pt", "As", "Pt", "As", "Pt", "Pt", "In", "In", "As", "As", "As", "In", "In", "In", "As", "As", "As", "In", "In", "In", "As", "In", "As", "In", "As", "In", "As", "In", "As", "In", "As", "In", "As", "In", "As", "In", "As", "In", "As", "In", "As", "In", "As", "In", "As", "In", "As", "In", "As", "In", "As", "In", "As", "In", "As", "In", "As", "In", "As", "In", "As", "In", "As", "In", "As", "In", "As", "In", "As", "As", "As", "In", "In", "As", "As", "In", "In", "In", "In", "In", "As", "As", "In", "As", "Pt", "In", "As", "Pt", "Pt", "In", "Pt", "In", "Pt", "In", "As", "As", "As", "Pt", "Pt", "Pt", "In", "In", "Pt", "Pt", "Pt", "Pt", "Pt", "As", "As", "In", "As", "Pt", "Pt", "Pt", "Pt", "Pt", "In", "As", "As", "Pt", "Pt", "Pt", "Pt", "Pt", "Pt", "Pt", "Pt", "Pt", "Pt", "Pt", "Pt", "Pt", "Pt", "Pt", "Pt", "Pt", "Pt", "Pt", "Pt", "Pt", "Pt", "Pt", "Pt", "Pt", "Pt", "Pt", "Pt", "Pt", "Pt", "Pt", "Pt", "Pt", "Pt", "Pt", "Pt", "Pt", "Pt", "Pt", "Pt", "Pt", "Pt", "Pt", "Pt", "Pt"], "cartesian_positions_angstrom": [[4.326, -0.019, -15.412], [5.344, 9.569, -15.445], [8.236, 1.608, -15.472], [3.53, 2.693, -15.386], [6.278, 7.008, -15.496], [7.322, 4.316, -15.571], [2.565, 5.626, -15.573], [1.617, 8.471, -15.457], [0.394, 11.047, -15.414], [0.466, 5.475, -14.416], [4.882, 5.07, -14.184], [1.936, 0.618, -14.091], [8.364, 7.63, -13.848], [3.583, 7.563, -13.918], [1.06, 3.22, -13.776], [7.265, 10.029, -13.455], [6.703, 2.962, -13.383], [7.497, 0.437, -13.268], [4.905, 10.83, -13.41], [1.631, 10.155, -13.233], [3.366, 3.556, -13.135], [4.491, 1.216, -13.072], [5.911, 7.694, -12.755], [6.39, 5.198, -11.878], [3.735, 9.329, -11.707], [1.51, 1.076, -11.529], [8.226, 7.223, -11.181], [8.57, 3.335, -11.283], [8.013, 9.798, -11.135], [4.625, 3.065, -11.012], [5.283, 0.629, -10.867], [7.669, 12.202, -10.549], [1.516, 10.843, -10.411], [2.057, 7.856, -10.27], [5.798, 8.389, -10.118], [3.993, 5.278, -10.001], [0.227, 5.297, -9.935], [3.883, 11.036, -9.83], [2.243, 3.263, -9.622], [6.82, 2.651, -9.484], [0.29, 11.883, -7.96], [6.348, 7.677, -7.598], [2.134, 7.66, -7.586], [2.15, 1.605, -7.562], [4.246, 6.07, -7.493], [4.343, 0.126, -7.429], [8.564, 6.231, -7.422], [6.721, 1.276, -7.324], [2.16, 3.054, -5.399], [0.0, 10.689, -5.399], [2.16, 9.162, -5.399], [0.0, 4.581, -5.399], [6.478, 3.054, -5.399], [4.319, 10.689, -5.399], [6.478, 9.162, -5.399], [4.319, 4.581, -5.399], [4.319, 6.108, -3.239], [2.16, 1.527, -3.239], [4.319, 12.216, -3.239], [2.16, 7.635, -3.239], [0.0, 6.108, -3.239], [6.478, 1.527, -3.239], [0.0, 12.216, -3.239], [6.478, 7.635, -3.239], [6.478, 9.162, -1.08], [4.319, 4.581, -1.08], [6.478, 3.054, -1.08], [4.319, 10.689, -1.08], [2.16, 9.162, -1.08], [0.0, 4.581, -1.08], [2.16, 3.054, -1.08], [0.0, 10.689, -1.08], [0.0, 0.0, 1.08], [6.478, 7.635, 1.08], [0.0, 6.108, 1.08], [6.478, 1.527, 1.08], [4.319, 0.0, 1.08], [2.16, 7.635, 1.08], [4.319, 6.108, 1.08], [2.16, 1.527, 1.08], [2.16, 3.054, 3.239], [0.0, 10.689, 3.239], [2.16, 9.162, 3.239], [0.0, 4.581, 3.239], [6.478, 3.054, 3.239], [4.319, 10.689, 3.239], [6.478, 9.162, 3.239], [4.319, 4.581, 3.239], [4.319, 6.108, 5.399], [2.16, 1.527, 5.399], [4.319, 0.0, 5.399], [2.16, 7.635, 5.399], [0.0, 6.108, 5.399], [6.478, 1.527, 5.399], [0.0, 0.0, 5.399], [6.478, 7.635, 5.399], [4.44, 4.485, 7.448], [8.563, 4.515, 7.47], [6.471, 9.198, 7.472], [2.166, 3.128, 7.493], [4.278, 10.706, 7.59], [0.002, 10.708, 7.617], [2.137, 9.133, 7.625], [6.498, 2.755, 7.803], [0.102, 6.325, 9.296], [4.222, 0.43, 9.411], [4.854, 5.959, 9.585], [1.907, 1.635, 9.654], [6.703, 7.952, 9.806], [7.557, 11.572, 9.902], [2.763, 7.578, 9.912], [6.407, 1.702, 10.236], [2.708, 3.672, 11.159], [5.533, 3.793, 11.228], [1.545, 6.078, 11.472], [6.778, 9.667, 11.62], [8.57, 2.006, 11.78], [5.2, 11.921, 11.842], [7.615, 5.278, 12.093], [3.122, 8.46, 12.17], [0.466, 8.603, 12.245], [3.021, 10.866, 12.327], [3.886, 1.245, 13.16], [5.439, 8.333, 13.268], [1.105, 3.954, 13.312], [1.46, 0.319, 13.33], [4.392, 3.602, 13.507], [7.366, 11.744, 13.532], [3.117, 6.145, 13.79], [0.38, 6.545, 14.017], [5.981, 6.095, 14.092], [7.594, 9.053, 14.476], [3.722, 9.843, 14.525], [8.201, 2.015, 14.583], [6.785, 3.966, 15.027], [2.531, 3.201, 15.288], [1.19, 10.53, 15.25], [4.083, 12.164, 15.341], [6.384, 0.504, 15.988], [1.669, 1.066, 16.004], [0.407, 4.375, 16.075], [4.215, 5.748, 16.224], [5.032, 2.946, 16.265], [7.931, 7.09, 16.298], [3.366, 8.103, 16.462], [6.843, 10.345, 16.426], [4.586, 10.279, 17.321], [1.78, 6.348, 17.457], [6.639, 4.925, 17.471], [0.01, 11.707, 17.455], [5.633, 7.656, 17.584], [0.983, 9.02, 17.48], [7.781, 2.243, 17.495], [2.772, 3.718, 17.633], [3.856, 0.814, 17.571], [5.224, 2.892, 18.949], [1.457, 1.533, 18.82], [6.228, 0.236, 18.834], [4.285, 5.611, 19.001], [0.409, 4.286, 18.881], [3.245, 8.334, 18.941], [8.104, 6.967, 18.959], [2.335, 11.06, 18.817], [7.144, 9.658, 18.777], [2.823, 3.609, 20.338], [7.68, 2.21, 20.191], [3.805, 0.871, 20.254], [1.846, 6.305, 20.286], [6.671, 4.934, 20.238], [0.874, 9.018, 20.27], [5.707, 7.689, 20.288], [-0.045, 11.7, 20.201], [4.75, 10.393, 20.14], [0.422, 4.281, 21.612], [5.248, 2.932, 21.632], [1.431, 1.563, 21.593], [8.08, 6.969, 21.702], [4.207, 5.651, 21.689], [7.167, 9.676, 21.62], [3.261, 8.364, 21.637], [6.218, 0.174, 21.527], [2.391, 11.061, 21.551], [6.634, 4.948, 22.969], [2.801, 3.623, 23.111], [7.642, 2.247, 22.931], [5.657, 7.647, 22.978], [1.774, 6.357, 23.083], [4.819, 10.35, 22.923], [0.902, 9.024, 23.08], [3.836, 0.947, 22.999], [-0.029, 11.699, 22.892]]}, "structure_relaxed_in_r2scan": {"lattice_angstrom": [[8.638, 0.0, 0.0], [0.0, 12.216, 0.0], [3.664, -5.414, 39.799]], "species": ["Pt", "Pt", "Pt", "Pt", "Pt", "Pt", "Pt", "Pt", "Pt", "As", "Pt", "Pt", "Pt", "In", "Pt", "Pt", "Pt", "In", "As", "In", "As", "Pt", "Pt", "In", "Pt", "In", "Pt", "Pt", "As", "Pt", "As", "Pt", "Pt", "In", "In", "As", "As", "As", "In", "In", "In", "As", "As", "As", "In", "In", "In", "As", "In", "As", "In", "As", "In", "As", "In", "As", "In", "As", "In", "As", "In", "As", "In", "As", "In", "As", "In", "As", "In", "As", "In", "As", "In", "As", "In", "As", "In", "As", "In", "As", "In", "As", "In", "As", "In", "As", "In", "As", "In", "As", "In", "As", "In", "As", "In", "As", "As", "As", "In", "In", "As", "As", "In", "In", "In", "In", "In", "As", "As", "In", "As", "Pt", "In", "As", "Pt", "Pt", "In", "Pt", "In", "Pt", "In", "As", "As", "As", "Pt", "Pt", "Pt", "In", "In", "Pt", "Pt", "Pt", "Pt", "Pt", "As", "As", "In", "As", "Pt", "Pt", "Pt", "Pt", "Pt", "In", "As", "As", "Pt", "Pt", "Pt", "Pt", "Pt", "Pt", "Pt", "Pt", "Pt", "Pt", "Pt", "Pt", "Pt", "Pt", "Pt", "Pt", "Pt", "Pt", "Pt", "Pt", "Pt", "Pt", "Pt", "Pt", "Pt", "Pt", "Pt", "Pt", "Pt", "Pt", "Pt", "Pt", "Pt", "Pt", "Pt", "Pt", "Pt", "Pt", "Pt", "Pt", "Pt", "Pt", "Pt", "Pt", "Pt"], "cartesian_positions_angstrom": [[4.338, -0.008, -15.424], [5.383, 9.624, -15.471], [8.24, 1.569, -15.467], [3.554, 2.676, -15.406], [6.279, 7.022, -15.481], [7.342, 4.342, -15.564], [2.525, 5.662, -15.618], [1.616, 8.474, -15.462], [0.379, 11.03, -15.409], [0.477, 5.49, -14.397], [4.852, 5.044, -14.232], [1.926, 0.597, -14.079], [8.368, 7.651, -13.83], [3.631, 7.602, -13.966], [1.068, 3.211, -13.835], [7.243, 10.011, -13.466], [6.725, 2.958, -13.416], [7.488, 0.418, -13.244], [4.882, 10.826, -13.417], [1.626, 10.136, -13.231], [3.367, 3.537, -13.14], [4.5, 1.212, -13.078], [5.93, 7.695, -12.732], [6.37, 5.178, -11.904], [3.719, 9.326, -11.701], [1.46, 1.041, -11.504], [8.25, 7.146, -11.186], [8.604, 3.357, -11.356], [8.011, 9.722, -11.147], [4.617, 3.061, -11.016], [5.276, 0.635, -10.847], [7.644, 12.137, -10.536], [1.506, 10.777, -10.435], [2.104, 7.73, -10.332], [5.792, 8.416, -10.116], [4.007, 5.296, -10.012], [0.193, 5.228, -9.855], [3.875, 11.046, -9.826], [2.239, 3.282, -9.637], [6.873, 2.616, -9.543], [0.289, 11.889, -7.979], [6.328, 7.683, -7.588], [2.119, 7.688, -7.601], [2.156, 1.607, -7.568], [4.224, 6.083, -7.494], [4.362, 0.131, -7.455], [8.558, 6.256, -7.405], [6.731, 1.304, -7.326], [2.16, 3.054, -5.399], [0.0, 10.689, -5.399], [2.16, 9.162, -5.399], [0.0, 4.581, -5.399], [6.478, 3.054, -5.399], [4.319, 10.689, -5.399], [6.478, 9.162, -5.399], [4.319, 4.581, -5.399], [4.319, 6.108, -3.239], [2.16, 1.527, -3.239], [4.319, 12.216, -3.239], [2.16, 7.635, -3.239], [0.0, 6.108, -3.239], [6.478, 1.527, -3.239], [0.0, 12.216, -3.239], [6.478, 7.635, -3.239], [6.478, 9.162, -1.08], [4.319, 4.581, -1.08], [6.478, 3.054, -1.08], [4.319, 10.689, -1.08], [2.16, 9.162, -1.08], [0.0, 4.581, -1.08], [2.16, 3.054, -1.08], [0.0, 10.689, -1.08], [0.0, 0.0, 1.08], [6.478, 7.635, 1.08], [0.0, 6.108, 1.08], [6.478, 1.527, 1.08], [4.319, 0.0, 1.08], [2.16, 7.635, 1.08], [4.319, 6.108, 1.08], [2.16, 1.527, 1.08], [2.16, 3.054, 3.239], [0.0, 10.689, 3.239], [2.16, 9.162, 3.239], [0.0, 4.581, 3.239], [6.478, 3.054, 3.239], [4.319, 10.689, 3.239], [6.478, 9.162, 3.239], [4.319, 4.581, 3.239], [4.319, 6.108, 5.399], [2.16, 1.527, 5.399], [4.319, 0.0, 5.399], [2.16, 7.635, 5.399], [0.0, 6.108, 5.399], [6.478, 1.527, 5.399], [0.0, 0.0, 5.399], [6.478, 7.635, 5.399], [4.415, 4.521, 7.459], [8.55, 4.494, 7.457], [6.486, 9.223, 7.478], [2.162, 3.12, 7.52], [4.272, 10.702, 7.586], [0.008, 10.748, 7.639], [2.12, 9.131, 7.634], [6.439, 2.773, 7.782], [0.106, 6.31, 9.289], [4.252, 0.421, 9.419], [4.833, 5.967, 9.627], [1.926, 1.609, 9.665], [6.706, 7.941, 9.802], [7.531, 11.59, 9.941], [2.731, 7.579, 9.901], [6.414, 1.755, 10.227], [2.706, 3.607, 11.221], [5.524, 3.818, 11.21], [1.55, 6.037, 11.466], [6.755, 9.631, 11.605], [8.557, 1.981, 11.817], [5.251, 11.919, 11.84], [7.57, 5.288, 12.069], [3.119, 8.46, 12.157], [0.47, 8.631, 12.254], [3.083, 10.854, 12.333], [3.878, 1.243, 13.146], [5.409, 8.328, 13.33], [1.069, 3.988, 13.326], [1.473, 0.232, 13.307], [4.418, 3.602, 13.533], [7.374, 11.749, 13.553], [3.093, 6.148, 13.788], [0.314, 6.571, 13.981], [5.988, 6.1, 14.119], [7.597, 9.09, 14.48], [3.695, 9.801, 14.567], [8.243, 2.022, 14.565], [6.83, 3.974, 15.016], [2.515, 3.176, 15.255], [1.206, 10.512, 15.277], [4.152, 12.167, 15.293], [6.438, 0.521, 16.023], [1.689, 1.031, 16.005], [0.414, 4.409, 16.08], [4.198, 5.706, 16.2], [5.09, 2.96, 16.265], [7.968, 7.118, 16.315], [3.413, 8.084, 16.485], [6.846, 10.348, 16.435], [4.623, 10.251, 17.381], [1.807, 6.35, 17.5], [6.674, 4.937, 17.523], [0.024, 11.698, 17.462], [5.647, 7.605, 17.623], [0.985, 9.034, 17.532], [7.811, 2.279, 17.485], [2.774, 3.655, 17.6], [3.885, 0.777, 17.545], [5.229, 2.904, 18.939], [1.453, 1.523, 18.82], [6.236, 0.231, 18.822], [4.256, 5.598, 18.978], [0.442, 4.294, 18.902], [3.245, 8.317, 18.957], [8.092, 6.974, 18.982], [2.365, 11.063, 18.827], [7.146, 9.675, 18.802], [2.829, 3.602, 20.306], [7.67, 2.217, 20.186], [3.783, 0.87, 20.221], [1.845, 6.3, 20.304], [6.668, 4.933, 20.254], [0.871, 9.03, 20.301], [5.704, 7.678, 20.33], [-0.029, 11.726, 20.198], [4.757, 10.37, 20.17], [0.418, 4.266, 21.617], [5.229, 2.921, 21.617], [1.417, 1.582, 21.594], [8.076, 6.982, 21.7], [4.232, 5.643, 21.684], [7.154, 9.703, 21.623], [3.276, 8.365, 21.632], [6.19, 0.203, 21.496], [2.378, 11.076, 21.558], [6.636, 4.934, 22.965], [2.797, 3.618, 23.066], [7.624, 2.253, 22.912], [5.651, 7.632, 23.009], [1.78, 6.358, 23.05], [4.794, 10.357, 22.93], [0.916, 9.024, 23.07], [3.792, 0.957, 22.973], [-0.059, 11.718, 22.876]]}}], "notes_on_the_results": {"notes": ["at electron barriers under 0.11 eV the Fermi level is inside r²SCAN's own conduction band, whose electrons may hold the barrier up", "in all of its cells the two crystals have mixed, so the interface isn't abrupt: the barrier there is that of the mixed layer found, and not of the contact's own crystal and face, and the interface energy includes the heat of that reaction, as far as this thin cell and short search let it go", "the search could add or remove atoms at the chemical potentials given, as if from a reservoir, and the interface energy includes what that gained; had the two crystals been their only source, with pure elements left over, the same cells would give −0.22 J/m², or less if those elements reacted in turn"]}, "run_times": ["structure search with the learned potential PET-MAD, 8 runs (149 to 206 atoms): 532 to 1,243 s each on 16 vCPUs (AMD EPYC, Intel Xeon).", "r²SCAN relaxation in our DFT code, 2 runs (158 to 160 atoms): 286 to 383 s each on 16 vCPUs (AMD EPYC).", "r²SCAN single point in our DFT code (158 atoms): 778 s on 60 vCPUs (AMD EPYC).", "r²SCAN relaxation in our DFT code, 2 runs (191 to 206 atoms): 241 to 674 s each on 60 vCPUs (AMD EPYC).", "r²SCAN single point in our DFT code, 3 runs (160 to 206 atoms): 284 to 370 s each on 60 vCPUs (AMD EPYC)."]}